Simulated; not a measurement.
{"formula": "BaCr2O7", "space_group": "C2/c", "property": "orbital make-up of the electronic states", "method": {"name": "r²SCAN, with Löwdin's projections of the states", "program": "our DFT code", "known_error": "In our tests on 61 crystals, our DFT code and VASP agreed within 0.05 eV on a centre and 1 point on a share nine times in ten, but another choice of orbitals often changes a share by 10 to 60% of itself, and typically moves a centre by 0.1 eV, or by 0.3 for an early metal's d and 0.7 for a metal's p."}, "notes": ["Our DFT code projects the states on free atoms' orbitals, made orthogonal by Löwdin's method, and our own script averages over energy, so counts and shares are approximate.", "A shell's centre is the mean energy of the middle 80% of its filled states, over all its element's atoms, and its marks are the means around their 10% and 90% points. Its count includes its share of the bonds, so a formally empty shell has one too.", "What a shell has below the lowest energy that is counted, as in the 2s bands of N, O and F, is left out, so its count can be short.", "Energies are from the valence-band top, and states are counted down to −12 eV, or −17 for Ba 5p. A shell may have gaps between its marks, so its centre is a mean and needn't be a level. Weight in a distant band can pull a mark far out, and the centre too.", "The shares of the highest filled and the lowest empty state are means over any states that are degenerate with them. Those within 0.3 eV can differ, since a flatter band nearby can outweigh that state.", "The rest of the states lies in shells that aren't named, such as most elements' outer s, or in no orbital, as between the atoms. Most metals' empty p shells aren't projected on, so their neighbours' counts and shares take in part of that weight.", "The empty d shell of Ba is projected on for the shares, and not for the counts.", "The d shell of Ba is wide enough to take in part of the neighbours' states, so its weight in the filled states can be too high.", "These states are calculated without spin–orbit coupling, which would split Ba 5p.", "The remaining notes are on the crystal's structure and ground state.", "In a chromate or an alkali metal's vanadate, the gap in r²SCAN can be too wide, as four were by 15 to 23% in our tests."], "values": {"filled_shells": {"Ba 5p": {"electrons_per_atom": 5.9, "centre_eV": -9.63, "lower_mark_eV": -9.8, "upper_mark_eV": -8.7}, "Cr 3d": {"electrons_per_atom": 3.9, "centre_eV": -3.39, "lower_mark_eV": -4.2, "upper_mark_eV": -2.4}, "O 2p": {"electrons_per_atom": 4.7, "centre_eV": -1.88, "lower_mark_eV": -3.8, "upper_mark_eV": -0.2}}, "shares_within_0.3_eV_of_the_valence_band_top_percent": {"O 2p": 97, "Ba 5d": 1, "Cr 3d": 1, "the rest": 1}, "shares_within_0.3_eV_of_the_conduction_band_bottom_percent": {"Cr 3d": 56, "O 2p": 38, "Ba 5d": 2, "the rest": 4}, "shares_of_the_highest_filled_state_percent": {"O 2p": 98, "the rest": 1}, "shares_of_the_lowest_empty_state_percent": {"Cr 3d": 57, "O 2p": 35, "Ba 5d": 4, "the rest": 4}}, "structure": {"cell": {"a": 16.26, "b": 16.597, "c": 9.522, "beta": 92.77}, "sites": [["Ba", "4e", 0, 0.0378, 0.25], ["Ba", "4e", 0, 0.4572, 0.25], ["Ba", "8f", 0.2055, 0.2557, 0.2148], ["Cr", "8f", 0.0635, 0.1908, 0.9395], ["Cr", "8f", 0.082, 0.3264, 0.5402], ["Cr", "8f", 0.1712, 0.0796, 0.5009], ["Cr", "8f", 0.1935, 0.4416, 0.9935], ["O", "8f", 0.0257, 0.2465, 0.6073], ["O", "8f", 0.0414, 0.4119, 0.5783], ["O", "8f", 0.0607, 0.1692, 0.1049], ["O", "8f", 0.0653, 0.1107, 0.8476], ["O", "8f", 0.0806, 0.3199, 0.37], ["O", "8f", 0.0961, 0.0227, 0.545], ["O", "8f", 0.1366, 0.1375, 0.3748], ["O", "8f", 0.1372, 0.4021, 0.1121], ["O", "8f", 0.1382, 0.4768, 0.8647], ["O", "8f", 0.1447, 0.245, 0.9197], ["O", "8f", 0.1742, 0.3179, 0.6052], ["O", "8f", 0.2087, 0.1291, 0.633], ["O", "8f", 0.2439, 0.1249, 0.0603], ["O", "8f", 0.2473, 0.0195, 0.4298]], "relaxed_in": "r²SCAN", "starting_structure": "a measured one from the Crystallography Open Database"}, "ground_state": {"method": "r²SCAN", "program": "our DFT code", "energy_above_hull_meV_per_atom": 0, "magnetic_order": "none"}, "notes_on_the_results": {"notes": ["The highest energy at which Ba 5p holds most of the states is −9.46 eV, and the next band begins 4.85 eV above that."]}, "run_times": {"this_property": ["Our DFT code, r²SCAN single point with density of states, 2 runs (80 atoms, 3×3×3 k-mesh, 150-point k-mesh for the density of states): 9.9 to 10 min each on 16 vCPUs (AMD EPYC).", "Of these, the runs added for the analysis of the shells (methods run: r²SCAN) used 2.7 vCPU-hours.", "Of these, the runs added for the analysis of the band edges (methods run: r²SCAN) used 2.6 vCPU-hours.", "A calculation may also rest on runs that weren't added for it."]}}